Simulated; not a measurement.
{"formula": "NaFe2Mo2O8(OH)·H2O", "space_group": "Cm", "property": "Bader charges", "method": {"name": "r²SCAN+U (U = 2.5 eV on Fe and 2.7 eV on Mo), with Bader's analysis of the density", "program": "our DFT code", "known_error": "In our tests on over 100 crystals, our DFT code's and VASP's mean charges of an element differed by 0.01 e in the median, and by about 0.3 e at most, in perchlorates, where our DFT code's match a calculation with all the electrons."}, "notes": ["Sites are numbered by element in the order of the structure's list, and are given only where an element's atoms differ by 0.05 e or more.", "A Bader charge is not an oxidation state: in a salt it's usually smaller, and in an alloy it also counts how the atoms share the space.", "Our own script averages the atoms' charges, and gives any maximum of the density on a bond between two like atoms of a non-metal or metalloid to those atoms.", "The remaining notes are on the crystal's structure and ground state.", "In our tests on oxides, the gap in r²SCAN with a U missed measured ones by 0.5 eV on average, and was about as often too wide as too narrow.", "r²SCAN+U can choose the wrong magnetic order, or give one to a crystal that really has none."], "values": {"mean_charges_e": {"Na": 0.91, "Fe": 1.54, "Mo": 2.75, "O": -1.14, "H": 0.65}, "charges_of_unlike_sites_e": {"O1": -1.31, "O2": -1.02, "O3": -1.18, "O4": -1.18, "O5": -1.03, "O6": -1.32, "O7": -1.1, "O8": -1.09}, "mean_basin_volumes_Å3": {"Na": 8.9, "Fe": 9.6, "Mo": 10.7, "O": 15.4, "H": 1.4}}, "structure": {"cell": {"a": 9.506, "b": 6.414, "c": 7.614, "beta": 116.42}, "sites": [["Na", "2a", -0.0009, 0, -0.0017], ["Fe", "4b", 0.2458, 0.2441, 0.503], ["Mo", "2a", 0.4167, 0, 0.2091], ["Mo", "2a", 0.5819, 0, 0.7907], ["O", "2a", 0.1435, 0, 0.5773], ["O", "2a", 0.2584, 0, 0.9779], ["O", "2a", 0.3345, 0, 0.3829], ["O", "2a", 0.6707, 0, 0.6237], ["O", "2a", 0.7368, 0, 0.0256], ["O", "2a", 0.8477, 0, 0.4127], ["O", "4b", 0.0345, 0.2757, 0.2373], ["O", "4b", 0.4642, 0.2247, 0.7592], ["H", "2a", 0.1758, 0, 0.7185], ["H", "2a", 0.8112, 0, 0.2686], ["H", "2a", 0.9706, 0, 0.4795]], "relaxed_in": "r²SCAN+U (U = 2.5 eV on Fe and 2.7 eV on Mo)", "starting_structure": "a calculated one from the Materials Project"}, "ground_state": {"method": "r²SCAN+U", "program": "our DFT code", "energy_above_hull_meV_per_atom": 14, "magnetic_order": "antiferromagnetic"}, "run_times": {"this_property": ["Our DFT code, r²SCAN+U single point with Bader charges (18 atoms, 196 k-points, spin-polarised): 2.5 min on 16 vCPUs (Intel Xeon)."]}}